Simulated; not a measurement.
{"material": "amorphous SiO₂/largely crystalline HfO₂ with an oxide layer of 50% P and 50% W", "family": "dipole layers between amorphous silica and largely crystalline hafnia", "design": {"dopant": "W", "codopant": "P", "share": 50}, "added_cations_1e14_per_cm2": {"P": 3.63, "W": 3.63}, "method": "Learned potentials made this structure. NEP89 quenched the two films, and PET-MAD relaxed them, and then, with every mass set to 25 u, melted the middle of the stack at 5000 K, held it at 3200 K for 4.5 ps, cooled it to 1400 K in 9 ps and then to 100 K, and relaxed it. r²SCAN at 500 eV (PAW, Γ point, dipole correction) then relaxed it for up to 12 steps, towards 0.12 eV/Å. Atoms tagged 0 stayed where the potentials put them, and those tagged 2 moved as one body. The undoped stacks' and crystalline oxides' values were calculated beforehand in the DFT code, with the same PAW files. A threshold shift is the vacuum step of a blank, which is the same stack with a layer of HfO₂, less this stack's. In trials with P alone, no chain of bonds joined the silica to the hafnia in 3 of 16 cells. The shift of such a cell is that of two separate faces with the oxide between them, and not of a bonded gate stack.", "check_against_measurements": "This method missed its check: for six elements, differences between mean shifts were 0.32 V off, where 0.25 was allowed and predicting no change gives 0.44. That supports a large change's direction, and not its size. The other quantities are unchecked. No measured shift was compared for P. No measured shift was compared for W.", "limits": "There is no silicon channel, gate metal or fixed charge, and the layer was put at the interface by hand. The potentials have no explicit long-range electrostatics. PET-MAD's energies favour large dipoles more than r²SCAN's do, so it probably exaggerates differences between layers. The slab's free faces can set its gap. The melt's height is fixed by an assumed volume for each oxide, which the added thickness mostly repeats.", "note": "This is one small glass. Its step scatters from glass to glass by 0.6 to 1.2 V, depending on the layer, so only the mean of many is a prediction. A state's shares are as the DFT code divides it among the atoms, and another division would give other shares.", "zero_of_the_shifts": "The blank only adds HfO₂ to HfO₂, which should shift nothing, yet its vacuum step lies 0.26 ± 0.05 V from that of the stack with no layer, for an unknown cause. So the zero of these shifts is unsure by about that much, and those from the blank were mostly more negative than the measured ones.", "threshold_shift_of_all_cells_V": {"mean": -0.335, "standard_error": 0.097, "cells": 124, "mean_from_the_stack_with_no_layer": -0.058}, "r2SCAN": {"vacuum_step_hafnia_less_silica_eV": -1.319, "slab_gap_eV": 2.987, "highest_filled_state_shares": {"Si": 0.0, "O": 0.94, "Hf": 0.0, "W": 0.01, "P": 0.05}, "lowest_empty_state_shares": {"Si": 0.0, "O": 0.38, "Hf": 0.06, "W": 0.55, "P": 0.0}, "threshold_shift_V": -0.459, "largest_force_left_eV_per_angstrom": 0.082, "dopants": {"P": {"effective_coordination_number": 3.89, "oxygen_bond_angstrom": 1.536, "share_of_its_oxygens_on_Si": 0.07, "share_of_its_oxygens_on_Hf": 0.5}, "W": {"effective_coordination_number": 4.65, "oxygen_bond_angstrom": 1.855, "share_of_its_oxygens_on_Si": 0.05, "share_of_its_oxygens_on_Hf": 0.58}}, "Si_O_Si_bridges": 47, "oxygens_on_one_Si": 2, "O_O_bonds": 0}, "structure_from_the_learned_potentials": {"cell_angstrom": [10.5, 10.5, 31.0], "elements": "Si O O Si O O O O O O O O O O Si O O O O Si O Si O Si O O O Si O O Si O Si Si O O O O O Si O O Si Si Si Si Si O O O O O O Si Si O O O Si Si Si Si O O O O O O Si Si O O O O O Hf O O Hf Hf O O O Hf Hf O Hf O Hf O O Hf O O O O O O O O O O Hf Hf O Hf O Hf Hf Hf O O Hf O O O O O O O O Hf O O O O O O Hf O O Hf O Hf Hf O Hf O Hf Hf Hf O O O O W W O O O O O O O O O P O O O P O O O W P O W O O O O P O", "tags": "011000001100101101111111010100100110011011101011111001101100001100000110122221121212221222111222221221211121111121112211121121211222111122212122111111111111111111111111111111", "positions_angstrom": [[5.218, 5.362, 8.202], [1.664, 6.114, 11.801], [8.102, 3.788, 9.518], [4.324, 3.213, 6.313], [1.137, 1.319, 6.129], [6.629, 0.207, 6.331], [0.399, 10.289, 8.283], [4.559, 6.758, 7.643], [2.024, 4.189, 10.16], [2.768, 0.973, 12.905], [2.836, 3.386, 5.671], [2.194, 7.564, 6.859], [0.888, 8.087, 10.088], [7.838, 1.337, 8.448], [1.298, 2.868, 9.52], [10.18, 5.612, 10.153], [4.456, 1.588, 6.442], [9.046, 9.138, 9.989], [5.825, 6.996, 11.93], [9.247, 1.064, 12.345], [5.258, 5.447, 9.794], [4.46, 9.786, 9.587], [5.046, 9.775, 12.672], [5.189, 3.659, 12.638], [0.028, 6.51, 5.71], [9.719, 10.028, 12.328], [10.154, 7.907, 7.864], [0.412, 6.795, 11.001], [5.563, 3.87, 5.437], [4.366, 4.037, 7.736], [1.603, 1.948, 12.287], [4.326, 9.26, 6.49], [7.028, 4.199, 6.139], [8.852, 5.23, 9.29], [3.975, 7.123, 15.621], [3.38, 8.829, 8.855], [7.637, 2.713, 6.347], [5.6, 8.883, 10.273], [3.827, 0.279, 10.665], [1.472, 2.885, 6.407], [3.946, 4.597, 12.127], [7.477, 8.912, 12.153], [5.932, 8.632, 11.83], [0.607, 7.782, 6.541], [2.376, 4.646, 11.69], [0.201, 0.11, 6.662], [8.978, 8.805, 11.604], [5.404, 3.657, 14.293], [0.101, 1.764, 12.806], [6.537, 7.456, 18.741], [4.828, 2.473, 16.979], [1.792, 2.91, 7.999], [9.182, 0.542, 6.35], [6.346, 5.773, 10.958], [8.664, 2.266, 9.523], [9.522, 5.233, 7.76], [6.441, 4.435, 11.921], [1.638, 1.754, 10.66], [10.381, 8.952, 9.096], [7.81, 1.194, 6.847], [5.103, 0.162, 6.883], [3.623, 8.076, 7.429], [10.22, 2.596, 9.239], [8.569, 1.547, 10.963], [5.194, 0.178, 8.491], [0.514, 9.245, 5.826], [6.644, 5.122, 7.434], [0.252, 3.848, 5.934], [9.777, 5.136, 6.173], [4.212, 0.637, 12.194], [1.801, 3.509, 12.682], [8.309, 4.967, 5.451], [6.569, 7.532, 16.273], [5.388, 8.477, 23.738], [5.389, 5.758, 23.554], [1.891, 7.012, 25.136], [1.89, 5.759, 23.554], [2.028, 2.622, 19.866], [8.832, 0.711, 21.43], [5.386, 1.757, 25.127], [8.789, 9.662, 20.191], [3.636, 0.464, 25.492], [3.584, 9.839, 21.888], [7.137, 9.595, 24.024], [0.138, 4.35, 24.042], [1.885, 3.232, 23.745], [8.164, 7.413, 17.617], [7.134, 2.904, 25.562], [8.884, 1.757, 25.13], [8.887, 3.235, 23.749], [8.502, 1.996, 19.804], [10.433, 3.008, 19.683], [7.141, 4.441, 21.888], [7.136, 8.159, 25.558], [1.881, 0.508, 23.541], [8.891, 5.763, 23.56], [8.884, 0.51, 23.541], [1.889, 8.479, 23.738], [2.072, 7.629, 20.368], [0.135, 2.904, 25.563], [5.386, 0.506, 23.54], [2.277, 0.767, 17.358], [3.637, 4.347, 24.034], [2.093, 1.084, 21.468], [3.149, 0.391, 19.769], [3.693, 8.868, 19.91], [3.639, 8.161, 25.557], [1.708, 5.872, 21.451], [5.452, 5.795, 21.431], [3.46, 2.002, 18.562], [7.06, 9.938, 21.975], [1.102, 5.09, 19.506], [5.388, 7.011, 25.137], [8.616, 5.536, 17.496], [8.515, 9.53, 17.615], [0.07, 1.862, 21.378], [7.134, 0.462, 25.497], [3.641, 5.716, 25.509], [4.9, 7.561, 20.811], [8.491, 10.202, 15.18], [5.419, 2.198, 19.73], [3.638, 9.595, 24.02], [7.252, 6.997, 21.646], [5.946, 4.692, 19.807], [7.138, 5.716, 25.514], [7.896, 3.989, 15.817], [8.888, 8.482, 23.746], [0.266, 9.883, 21.804], [7.012, 8.549, 20.375], [5.388, 3.231, 23.742], [0.146, 5.716, 25.517], [1.884, 1.757, 25.129], [6.995, 1.972, 21.658], [5.249, 0.778, 21.431], [8.918, 5.848, 21.373], [0.161, 4.569, 21.862], [0.139, 9.597, 24.022], [0.133, 0.462, 25.497], [8.89, 7.014, 25.142], [0.061, 8.544, 20.312], [7.137, 4.349, 24.039], [0.134, 1.16, 18.625], [3.635, 2.905, 25.558], [0.142, 8.16, 25.556], [1.298, 6.076, 16.764], [7.029, 3.234, 20.21], [2.142, 5.237, 17.976], [9.453, 1.973, 15.525], [9.488, 8.043, 15.988], [0.19, 10.25, 16.477], [3.57, 5.068, 21.77], [9.822, 3.452, 17.679], [3.713, 1.997, 21.954], [3.755, 5.988, 18.27], [8.072, 1.363, 13.442], [5.55, 9.897, 19.929], [8.268, 1.313, 15.0], [7.701, 6.157, 10.081], [2.501, 3.574, 17.461], [4.188, 8.497, 17.935], [8.501, 4.044, 17.264], [0.014, 7.092, 21.724], [1.084, 9.375, 18.645], [9.053, 7.256, 19.617], [5.996, 3.454, 16.054], [0.948, 0.18, 17.828], [8.735, 4.343, 20.017], [4.952, 7.112, 17.006], [5.04, 2.065, 12.266], [5.515, 5.074, 16.615], [7.259, 3.377, 17.978], [6.878, 1.648, 15.561], [9.305, 9.502, 16.316], [9.762, 7.436, 11.972]]}, "structure_after_r2SCAN": {"cell_angstrom": [10.5, 10.5, 31.0], "elements": "Si O O Si O O O O O O O O O O Si O O O O Si O Si O Si O O O Si O O Si O Si Si O O O O O Si O O Si Si Si Si Si O O O O O O Si Si O O O Si Si Si Si O O O O O O Si Si O O O O O Hf O O Hf Hf O O O Hf Hf O Hf O Hf O O Hf O O O O O O O O O O Hf Hf O Hf O Hf Hf Hf O O Hf O O O O O O O O Hf O O O O O O Hf O O Hf O Hf Hf O Hf O Hf Hf Hf O O O O W W O O O O O O O O O P O O O P O O O W P O W O O O O P O", "tags": "011000001100101101111111010100100110011011101011111001101100001100000110122221121212221222111222221221211121111121112211121121211222111122212122111111111111111111111111111111", "positions_angstrom": [[5.218, 5.362, 8.202], [1.644, 6.135, 11.798], [8.102, 3.803, 9.516], [4.324, 3.213, 6.313], [1.137, 1.319, 6.129], [6.629, 0.207, 6.331], [0.399, 10.289, 8.283], [4.559, 6.758, 7.643], [1.958, 4.204, 10.142], [2.743, 0.988, 12.895], [2.836, 3.386, 5.671], [2.194, 7.564, 6.859], [0.891, 8.101, 10.087], [7.838, 1.337, 8.448], [1.269, 2.868, 9.507], [10.161, 5.645, 10.159], [4.456, 1.588, 6.442], [9.056, 9.166, 9.999], [5.813, 7.003, 11.925], [9.217, 1.124, 12.356], [5.255, 5.462, 9.787], [4.452, 9.79, 9.583], [5.016, 9.787, 12.659], [5.141, 3.675, 12.544], [0.028, 6.51, 5.71], [9.66, 10.079, 12.371], [10.154, 7.907, 7.864], [0.395, 6.824, 11.007], [5.563, 3.87, 5.437], [4.366, 4.037, 7.736], [1.576, 1.972, 12.296], [4.326, 9.26, 6.49], [7.028, 4.199, 6.139], [8.846, 5.247, 9.287], [3.659, 7.248, 15.423], [3.38, 8.829, 8.855], [7.637, 2.713, 6.347], [5.59, 8.893, 10.273], [3.792, 0.281, 10.648], [1.472, 2.885, 6.407], [3.922, 4.614, 12.008], [7.454, 8.921, 12.142], [5.91, 8.64, 11.83], [0.607, 7.782, 6.541], [2.339, 4.667, 11.657], [0.201, 0.11, 6.662], [8.962, 8.847, 11.616], [5.232, 3.728, 14.194], [0.076, 1.806, 12.841], [6.162, 7.565, 18.562], [4.539, 2.593, 16.847], [1.792, 2.91, 7.999], [9.182, 0.542, 6.35], [6.34, 5.79, 10.947], [8.659, 2.282, 9.504], [9.522, 5.233, 7.76], [6.429, 4.437, 11.888], [1.588, 1.768, 10.669], [10.381, 8.952, 9.096], [7.81, 1.194, 6.847], [5.103, 0.162, 6.883], [3.623, 8.076, 7.429], [10.206, 2.595, 9.182], [8.589, 1.574, 10.946], [5.194, 0.178, 8.491], [0.514, 9.245, 5.826], [6.644, 5.122, 7.434], [0.252, 3.848, 5.934], [9.777, 5.136, 6.173], [4.18, 0.646, 12.173], [1.802, 3.532, 12.672], [8.309, 4.967, 5.451], [6.23, 7.678, 16.094], [4.957, 8.613, 23.552], [4.958, 5.894, 23.368], [1.46, 7.149, 24.95], [1.459, 5.895, 23.368], [1.65, 2.801, 19.724], [8.44, 0.82, 21.252], [4.955, 1.893, 24.941], [8.37, 9.756, 20.042], [3.205, 0.6, 25.306], [3.152, 9.979, 21.698], [6.706, 9.731, 23.838], [-0.293, 4.486, 23.856], [1.454, 3.368, 23.559], [7.792, 7.519, 17.452], [6.703, 3.04, 25.376], [8.454, 1.893, 24.944], [8.456, 3.372, 23.563], [8.12, 2.131, 19.666], [10.064, 3.188, 19.618], [6.715, 4.582, 21.713], [6.706, 8.295, 25.372], [1.45, 0.645, 23.355], [8.46, 5.9, 23.374], [8.453, 0.646, 23.355], [1.458, 8.615, 23.552], [1.678, 7.752, 20.24], [-0.296, 3.04, 25.377], [4.955, 0.642, 23.354], [1.95, 0.922, 17.243], [3.206, 4.483, 23.848], [1.7, 1.244, 21.31], [2.831, 0.595, 19.632], [3.247, 9.027, 19.687], [3.208, 8.297, 25.371], [1.311, 6.001, 21.257], [5.02, 5.942, 21.231], [3.113, 2.193, 18.419], [6.62, 10.09, 21.784], [0.729, 5.263, 19.298], [4.957, 7.147, 24.951], [8.296, 5.659, 17.365], [8.231, 9.616, 17.506], [-0.328, 1.994, 21.255], [6.703, 0.599, 25.311], [3.21, 5.852, 25.323], [4.462, 7.699, 20.585], [8.241, 10.301, 15.085], [5.036, 2.34, 19.57], [3.207, 9.732, 23.834], [6.817, 7.128, 21.453], [5.547, 4.821, 19.625], [6.708, 5.852, 25.328], [7.662, 4.105, 15.669], [8.458, 8.618, 23.56], [-0.178, 10.015, 21.631], [6.56, 8.691, 20.2], [4.957, 3.367, 23.557], [-0.285, 5.853, 25.331], [1.453, 1.893, 24.943], [6.576, 2.128, 21.508], [4.814, 0.91, 21.246], [8.499, 6.011, 21.192], [-0.25, 4.682, 21.624], [-0.292, 9.734, 23.836], [-0.298, 0.598, 25.312], [8.46, 7.15, 24.956], [-0.334, 8.657, 20.163], [6.706, 4.486, 23.853], [-0.197, 1.249, 18.552], [3.204, 3.041, 25.372], [-0.289, 8.296, 25.37], [0.902, 6.125, 16.488], [6.641, 3.368, 20.075], [1.742, 5.345, 17.74], [9.227, 2.044, 15.546], [9.19, 8.127, 15.862], [-0.077, 10.3, 16.408], [3.156, 5.199, 21.589], [9.528, 3.596, 17.596], [3.306, 2.147, 21.82], [3.342, 6.118, 18.04], [7.992, 1.499, 13.378], [5.12, 10.027, 19.739], [8.057, 1.421, 14.945], [7.69, 6.176, 10.068], [2.147, 3.681, 17.262], [3.828, 8.619, 17.739], [8.22, 4.168, 17.122], [-0.392, 7.222, 21.576], [0.865, 9.512, 18.582], [8.69, 7.357, 19.447], [5.746, 3.566, 15.97], [0.649, 0.312, 17.744], [8.317, 4.489, 19.86], [4.61, 7.24, 16.822], [5.006, 2.077, 12.2], [5.222, 5.198, 16.473], [6.947, 3.495, 17.802], [6.647, 1.75, 15.447], [9.033, 9.579, 16.215], [9.76, 7.485, 11.979]]}, "run_times": ["melt and quench of 2 cells with the learned potential PET-MAD, 64 runs (174 atoms): 2,220 to 6,675 s each on 4 vCPUs (AMD EPYC, Intel Xeon).", "r²SCAN relaxation, 128 runs (174 atoms): 137 to 687 s each on 16 vCPUs (AMD EPYC, Intel Xeon).", "HSE06 single point, 4 runs (174 atoms): 412 to 804 s each on 16 vCPUs (AMD EPYC, Intel Xeon)."]}